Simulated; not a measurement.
{"formula": "Sr2Cu2TeSeF2", "space_group": "P4mm", "property": "large polarons", "method": {"name": "r²SCAN, by Fröhlich's model and Feynman's solution of it, from the band masses, the Born charges and the vibrations at Γ", "program": "dft", "known_error": "In our tests on six simple semiconductors and halides, the electrons' coupling lay within 20% of the value that follows from measurements in five (listed by Devreese, arXiv:cond-mat/0004497) and was half of it in CuCl (whose measured phonon we took from memory), and holes, edges of d or f bands and compounds of Pb, Bi or Po weren't tested."}, "notes": ["Spin–orbit coupling is left out. Where an edge is made of the levels of Te or Se, other than s levels, it can change that carrier's mass severalfold, and the other values change with the mass.", "Masses are in electron masses, at the polar phonons' energy from each band edge, and α is the Fröhlich coupling. The model leaves out short-range forces, which can trap a carrier whatever its α.", "The remaining notes are on the crystal's structure and ground state.", "r²SCAN puts Cu's and Ag's filled d levels too high, so such a compound's gap is typically 0.6 to 1.1 eV too narrow, and can close.", "With spin–orbit coupling a gap in r²SCAN is usually too narrow, so it needn't be nearer the real one than the gap without."], "caution": "Some of these results are doubtful; see the notes after them.", "values": {"electron_frohlich_coupling": 1.24, "electron_polaron_binding_meV": 36, "electron_polaron_mass_m_e": 0.39, "hole_frohlich_coupling": null, "hole_polaron_binding_meV": null, "hole_polaron_mass_m_e": null, "mean_longitudinal_polar_phonon_meV": 28}, "structure": {"cell": {"a": 4.143, "c": 9.048}, "sites": [["Sr", "1a", 0, 0, 0], ["Sr", "1b", 0.5, 0.5, 0.3057], ["Cu", "2c", 0.5, 0, 0.6789], ["Te", "1a", 0, 0, 0.4965], ["Se", "1b", 0.5, 0.5, 0.8386], ["F", "2c", 0.5, 0, 0.1547]], "relaxed_in": "r²SCAN", "starting_structure": "a calculated one from the Open Quantum Materials Database"}, "ground_state": {"method": "r²SCAN", "program": "dft", "energy_above_hull_meV_per_atom": 31, "magnetic_order": "none"}, "notes_on_the_results": {"notes": ["ε∞ is 5.69 and ε₀ is 12.5, and 1/ε∞ − 1/ε₀, as a mean over directions, is 0.0975. The longitudinal polar modes that screen most lie between 17 and 43 meV.", "Electrons, at Γ: the conductivity mass is 0.31, and α uses ⟨√m⟩² = 0.32. Summed over the polar modes, α is 1.24, and with a mean phonon of 28 meV the length √(ħ/2mω) is 20.6 Å. The polaron is bound by 35.8 meV, and its mass is 0.39.", "Holes, at Γ: their bands are flat in some direction, so they have no mass, and the model doesn't apply.", "The lowest vibration at Γ, at 19 cm⁻¹, is too near zero to tell whether the crystal would distort.", "In this method a strain lowers the structure's energy, so it is mechanically unstable, and these values are for it undistorted."]}, "run_times": {"this_property": ["r²SCAN DFPT Γ-point phonons, permittivity and Born charges with their ground state (8 atoms, 100 k-points, 324-point k-mesh for the density and further k-points of its own for the field's response): 37 s on 16 vCPUs (AMD EPYC).", "r²SCAN single point with band energies (8 atoms, 64 k-points, bands at 49 k-points): 26 s on 4 vCPUs (Intel Xeon).", "Together these used 12 vCPU-minutes."]}}